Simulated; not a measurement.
{"formula": "AgCdInS3", "space_group": "Cm", "property": "surface energy and band edges", "of": {"face": "(0 0 1)", "terminations": ["half a plane of Ag, with S at 1.35 Å beneath it as cut", "half a plane of Ag, with S at 0.49 Å beneath it as cut"]}, "method": {"name": "r²SCAN+rVV10 on a slab", "program": "dft"}, "notes": ["The cut leaves half of one plane on each side, and a face that ends in a whole plane can have very different values.", "The cut breaks 7.2 Ag–S (2.53 to 2.56 Å) and 3.6 Cd–S (2.58 Å) bonds per nm², for the two new faces together.", "The slab's two sides differ, so its energy and stress are their means, and any pair of numbers is in the order of the terminations.", "The slab is bare and stoichiometric. A learned potential (PET-OMat) chose its cut.", "The remaining notes are on the crystal's structure and ground state.", "r²SCAN+rVV10 puts Cu's and Ag's filled d levels too high, so such a compound's gap is typically 0.6 to 1.1 eV too narrow, and can close."], "caution": "Some of these results are doubtful; see the notes after them.", "structure": {"cell": {"a": 13.647, "b": 4.076, "c": 5.87, "beta": 115.59}, "sites": [["Ag", "2a", 0, 0, 0], ["Cd", "2a", 0.3358, 0, 0.3373], ["In", "2a", 0.6627, 0, 0.6511], ["S", "2a", 0.167, 0, 0.9073], ["S", "2a", 0.5004, 0, 0.2547], ["S", "2a", 0.829, 0, 0.5848]], "relaxed_in": "r²SCAN+rVV10", "starting_structure": "a calculated one, made by putting other elements into a structure from the Materials Project or the Crystallography Open Database and relaxing it with the learned potential PET-OMat", "slab": {"atoms": 48, "thickness_A": 21.2, "surface_cell": {"a": 7.12, "b": 8.15, "gamma": 106.6}}}, "values": {"mean_surface_energy_J_per_m2": null, "ionisation_energy_eV": null, "electron_affinity_eV": null}, "ground_state": {"method": "r²SCAN+rVV10", "program": "dft", "energy_above_hull_meV_per_atom": 20, "magnetic_order": "none"}, "notes_on_the_results": {"notes": ["As cut, the slab seems to have an electric field inside, from a polar cut or from charge that passes between its sides, and it wasn't relaxed. Another termination of this face needn't have one. Such a field tilts a slab's levels, and makes its energy depend on its thickness. So its figures are unreliable, and none is given as a value."], "on_the_method": {"known_error": "None applies, since it gives no value."}}, "run_times": {"this_property": ["The learned potential PET-OMat, first guess at the structure, which DFT may not use (6 atoms): 11 s on 4 vCPUs (Intel Xeon).", "The learned potential PET-OMat, screening and relaxations of candidate slabs, 5 runs (at most 128 atoms): from 38 s (1 face) to 3.0 min (15 faces) on 16 vCPUs, summing to 6.0 min.", "r²SCAN+rVV10 relaxation in a fixed cell (36 atoms, 8 k-points, cell with vacuum, 5 steps): 1.9 min on 4 vCPUs (Intel Xeon 6975P-C).", "r²SCAN+rVV10 relaxation in a fixed cell (54 atoms, 8 k-points, cell with vacuum, 5 steps): 74 s on 16 vCPUs (AMD EPYC).", "r²SCAN+rVV10 single point, 7 runs: from 9 s (6 atoms, 196 k-points) to 2.2 min (24 atoms, 140 k-points, cell with vacuum) on 4 vCPUs, summing to 6.7 min.", "r²SCAN+rVV10 single point, 7 runs: from 8 s (12 atoms, 112 k-points) to 2.9 min (48 atoms, 56 k-points, cell with vacuum) on 16 vCPUs (AMD EPYC), summing to 7.3 min.", "r²SCAN+rVV10 single point (48 atoms, 16 k-points, cell with vacuum): 5 s on one H100 GPU.", "r²SCAN+rVV10 single point with band energies (54 atoms, 15 k-points, bands at 22 k-points, cell with vacuum): 2.7 min on 16 vCPUs (AMD EPYC).", "r²SCAN+rVV10 single point with band energies (6 atoms, 135 k-points, bands at 1 k-point): 8 s on 4 vCPUs (Intel Xeon 6975P-C).", "HSE06 single point with band energies (6 atoms, 135 k-points, bands at 1 k-point): 31 s on 16 vCPUs (Intel Xeon).", "r²SCAN+rVV10 single point with band energies (6 atoms, 135 k-points, bands at 1 k-point): 11 s on 4 vCPUs (Intel Xeon).", "r²SCAN+rVV10 single point, 12 runs: from 7 s (12 atoms, 112 k-points) to 9.2 min (72 atoms, 50 k-points, cell with vacuum) on 16 vCPUs, summing to 26 min.", "r²SCAN+rVV10 single point (6 atoms, 180 k-points): 20 s on 4 vCPUs (Intel Xeon).", "HSE06 single point (36 atoms, 6 k-points, cell with vacuum): 66 s on 16 vCPUs (AMD EPYC).", "Together these used 13 vCPU-hours and 5 s of an H100.", "These runs were for 7 cuts of its faces together."]}}